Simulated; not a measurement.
{"title": "Co dissolved in ScAl", "series": ["Co in intermetallic compounds, on a host atom's site", "Guests in ScAl, on the Al site", "Guests in ScAl, on the Sc site"], "method": "Plane-wave PAW DFT in our DFT code, in a neutral periodic cell of the ideal crystal, of fixed size, at 0 K, with no zero-point energy or spin–orbit coupling. The learned potential PET-OMat-S 1.0 proposed starting structures, and gives none of the values. r²SCAN relaxed them with quicker settings: a 2×2×2 k-mesh, a smearing of 0.2 eV, coarser grids, larger cores for a host's late metals, and plane waves that fade out around 390 eV. r²SCAN's energies are single points at those structures, on a 5×5×5 mesh (interpolated from a coarser one) with that cutoff at 510 eV and a search for lower electronic and magnetic states, and are extrapolated from a smearing of 0.1 eV to none. PBEsol, RPBE and optB86b-vdW gave single points on the coarse mesh, with spin only where r²SCAN has moments and with those structures stretched to each one's own lattice, and take r²SCAN's correction for the mesh.", "definitions": "A solution energy is that of putting one guest atom in the crystal, and is positive where that costs energy. The guest comes from hexagonal close-packed Co, whose atoms' moments, in μB, are 1.8 in r²SCAN, 1.6 in PBEsol, 1.6 in RPBE and 1.6 in optB86b-vdW. A removed host atom goes to a reservoir at either of two limits. Each is where the host meets that pure element (hexagonal close-packed Sc; face-centred cubic Al) or, if that comes first, where the other element's vacancies cost nothing. Each method has its own limits, which are named as in r²SCAN. These are outer bounds, which ignore antisites, the host's other compounds and any that the guest would form. A relaxation volume is by how much the defect would swell a free crystal, from the cell's pressure. The strain energy is roughly what that swelling would take off the solution energy, and hasn't been taken off. A route's highest saddle includes the making of any vacancy, and so is its activation energy in equilibrium, along its easiest direction. Routes and sites that aren't listed aren't compared, and may be lower.", "known_errors": "These solution energies haven't been checked against measurements. In compounds, activation energies were on average 51% off the measured ones, and 9 of 10 were too high. That misses our mark for the values. In tests, a final mesh 1.6 times as dense moved 9 solution energies by 0.03 eV on average (0.9% of their size, and 0.06 eV at most). Cells of twice the size moved 15 solution energies by 0.05 eV on average (1.4% of their size, and 0.19 eV at most). VASP in our DFT code's place moved 9 solution energies by 0.01 eV on average (0.3% of their size, and 0.03 eV at most).", "doubts": ["Some of these results are doubtful; see the notes after them."], "host": {"name": "ScAl", "structure": "CsCl type", "space_group": "Pm-3m (221)", "r²SCAN lattice constants, Å": [3.371, 3.371, 3.371], "r²SCAN bulk modulus, GPa": 81, "supercell": "108 sites, at least 14.3 Å from their images", "formation energy, eV per atom": {"r²SCAN": -0.49, "PBEsol": -0.47, "RPBE": -0.43, "optB86b-vdW": -0.48}, "r²SCAN mean Bader charges, e": {"Sc": 1.28, "Al": -1.28}, "r²SCAN chemical potentials, in eV from the pure elements'": {"Sc-rich": {"Sc": 0.0, "Al": -0.98}, "Al-rich": {"Sc": -0.98, "Al": 0.0}}}, "sites": {"on the Sc site": {"solution energy, eV": {"against pure Sc": {"r²SCAN": 0.98, "PBEsol": 0.87, "RPBE": 0.74, "optB86b-vdW": 0.86}, "Sc-rich": {"r²SCAN": 0.98, "PBEsol": 0.87, "RPBE": 0.74, "optB86b-vdW": 0.86}, "Al-rich": {"r²SCAN": -0.01, "PBEsol": -0.06, "RPBE": -0.13, "optB86b-vdW": -0.09}}, "agreement": "r²SCAN, PBEsol, RPBE and optB86b-vdW put its value against pure Sc from 0.74 to 0.98 eV, a spread of 24% of r²SCAN's value.", "in r²SCAN": {"guest's nearest atoms' distances, Å": {"Al": [2.56, 2.56, 2.57, 2.57, 2.57, 2.57, 2.57, 2.57]}, "guest's Bader charge, e": -1.89, "guest's Bader volume, Å³": 21.3, "guest's moment, μB": 1.29, "relaxation volume, Å³": -9.6, "guest's moment in the other methods, μB": {"PBEsol": 0.0, "RPBE": 0.04, "optB86b-vdW": 0.0}, "those distances in the perfect crystal, Å": {"Al": [2.92, 2.92, 2.92, 2.92, 2.92, 2.92, 2.92, 2.92], "Sc": [3.37, 3.37, 3.37, 3.37, 3.37, 3.37]}, "guest's distance from the site, Å": 0.01, "largest move of a host atom, Å": 0.36, "strain energy of the fixed cell, eV": 0.01, "atoms around the guest (x y z from it, Å)": "Al -1.48 -1.48 1.48; Al -1.48 -1.48 -1.48; Al 1.49 -1.48 1.48; Al 1.49 -1.48 -1.48; Al -1.48 1.49 1.48; Al -1.48 1.49 -1.48; Al 1.48 1.49 1.48; Al 1.48 1.48 -1.48; Sc 0.00 -3.45 0.00; Sc -3.45 0.00 0.00; Sc 0.00 0.01 3.45; Sc 0.00 0.01 -3.45; Sc 3.46 0.01 0.00; Sc 0.00 3.46 0.00"}}, "on the Al site": {"solution energy, eV": {"against pure Al": {"r²SCAN": 0.04, "PBEsol": 0.38, "RPBE": 0.14, "optB86b-vdW": 0.3}, "Sc-rich": {"r²SCAN": -0.94, "PBEsol": -0.55, "RPBE": -0.73, "optB86b-vdW": -0.66}, "Al-rich": {"r²SCAN": 0.04, "PBEsol": 0.38, "RPBE": 0.14, "optB86b-vdW": 0.3}}, "agreement": "r²SCAN, PBEsol, RPBE and optB86b-vdW put its value against pure Al from 0.04 to 0.38 eV.", "in r²SCAN": {"guest's nearest atoms' distances, Å": {"Sc": [2.85, 2.85, 2.85, 2.85, 2.85, 2.85, 2.85, 2.85], "Al": [3.36, 3.36, 3.36, 3.36, 3.36, 3.36]}, "guest's Bader charge, e": -1.32, "guest's Bader volume, Å³": 22.5, "guest's moment, μB": 1.75, "relaxation volume, Å³": -4.8, "those distances in the perfect crystal, Å": {"Sc": [2.92, 2.92, 2.92, 2.92, 2.92, 2.92, 2.92, 2.92], "Al": [3.37, 3.37, 3.37, 3.37, 3.37, 3.37]}, "guest's distance from the site, Å": 0.0, "largest move of a host atom, Å": 0.07, "strain energy of the fixed cell, eV": 0.0, "atoms around the guest (x y z from it, Å)": "Sc -1.64 -1.64 -1.64; Sc -1.64 -1.64 1.64; Sc 1.64 -1.64 1.64; Sc -1.64 1.64 1.64; Sc 1.64 -1.64 -1.64; Sc -1.64 1.64 -1.64; Sc 1.64 1.64 1.64; Sc 1.64 1.64 -1.64; Al -3.36 0.00 0.00; Al 0.00 -3.36 0.00; Al 0.00 3.36 0.00; Al 3.36 0.00 0.00; Al 0.00 0.00 3.36; Al 0.00 0.00 -3.36"}}}, "compared": {"Sc-rich": {"lowest of these sites": {"r²SCAN": "Al site", "PBEsol": "Al site", "RPBE": "Al site", "optB86b-vdW": "Al site"}, "each route's highest saddle over the guest on its lowest site, eV": {"by Sc vacancies": {"r²SCAN": 4.49, "PBEsol": 4.07, "RPBE": 3.68, "optB86b-vdW": 3.91}, "by Al vacancies": {"PBEsol": 2.96, "RPBE": 2.65, "optB86b-vdW": 2.81}}, "lowest of these routes": {"r²SCAN": "by Al vacancies", "PBEsol": "by Al vacancies", "RPBE": "by Al vacancies", "optB86b-vdW": "by Al vacancies"}}, "Al-rich": {"lowest of these sites": {"r²SCAN": "Sc site", "PBEsol": "Sc site", "RPBE": "Sc site", "optB86b-vdW": "Sc site"}, "each route's highest saddle over the guest on its lowest site, eV": {"by Sc vacancies": {"r²SCAN": 1.58, "PBEsol": 1.71, "RPBE": 1.36, "optB86b-vdW": 1.45}, "by Al vacancies": {"PBEsol": 4.34, "RPBE": 3.78, "optB86b-vdW": 4.15}}, "lowest of these routes": {"r²SCAN": "by Sc vacancies", "PBEsol": "by Sc vacancies", "RPBE": "by Sc vacancies", "optB86b-vdW": "by Sc vacancies"}}}, "notes_on_the_results": {"doubts": ["In r²SCAN the guest and a vacancy on the Sc sites still repel by 0.38 eV when 5.84 Å apart. If that comes from the cell's size, that site's solution, binding and activation energies are off by up to as much.", "The route by Sc vacancies has doubts, which its own record lists.", "The route by Al vacancies has doubts, which its own record lists."]}, "run_times": ["r²SCAN relaxation of the perfect supercell, in our DFT code (108 atoms): 83 s on 16 vCPUs (AMD EPYC).", "r²SCAN single points at the full cutoff, on the fine mesh with a search for lower electronic states, and on the coarse mesh, in our DFT code, 3 runs (108 atoms): 32 to 39 s each on one H100.", "single points in PBEsol, RPBE, optB86b-vdW, in our DFT code, 3 runs (108 atoms): 12 to 36 s each on one H100.", "relaxations of a reference crystal or molecule in each functional, in our DFT code, 8 runs (1 to 2 atoms): 6 to 29 s each on 8 vCPUs (AMD EPYC, AMD EPYC 9755, Intel Xeon).", "a search for single sites' forms with the learned potential PET-OMat-S 1.0, which only proposes structures, 2 runs (108 atoms): 60 s each on 4 vCPUs (AMD EPYC, Intel Xeon).", "r²SCAN relaxations of one site, in our DFT code, 2 runs (108 atoms): 359 to 423 s each on 8 vCPUs (AMD EPYC 9755)."]}